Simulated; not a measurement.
{"formula": "Fe15O16", "space_group": "P1", "property": "band gap", "method": {"name": "HSE06, without phonons or spin–orbit coupling", "program": "dft", "known_error": "In our tests on 44 magnetic insulators of 3d metals, HSE06 missed the measured gap, mostly an edge of absorption, by 0.7 eV on average, and was usually too wide."}, "notes": ["Those differ slightly, which adds to the error of any difference between the runs, and can by itself fail a check.", "The least direct gap is taken within one spin.", "Coordinates of k are in the reciprocal axes of the conventional cell.", "The remaining notes are on the crystal's structure and ground state.", "r²SCAN+U can choose the wrong magnetic order, or give one to a crystal that really has none."], "caution": "The crystal's structure or ground state is in some doubt; see the notes after the results.", "values": {"band_gap_eV": 1.48, "gap_type": "indirect, but nearly direct", "valence_top_at": "zone-boundary point k = (0, 0.5, 0)", "conduction_bottom_at": "zone-boundary point k = (0, 0, 0.5)", "least_direct_gap_eV": 1.51, "least_direct_gap_at": "zone-boundary point k = (0, 0, 0.5)", "sizes_of_the_largest_moments_within_atomic_spheres_μB": {"Fe": 3.98, "O": 0.12}}, "structure": {"cell": {"a": 6.204, "b": 6.201, "c": 8.584, "alpha": 89.84, "beta": 90.15, "gamma": 90.98}, "sites": [["Fe", "1a", 0, 0, 0], ["Fe", "1a", -0.0027, 0.4989, 0.0013], ["Fe", "1a", 0.0027, 0.4975, 0.4934], ["Fe", "1a", 0.0101, 0.995, 0.5019], ["Fe", "1a", 0.1758, 0.2637, 0.7639], ["Fe", "1a", 0.2615, 0.7566, 0.7471], ["Fe", "1a", 0.2622, 0.7615, 0.2438], ["Fe", "1a", 0.2614, 0.2477, 0.2522], ["Fe", "1a", 0.4936, 0.5834, 0.4867], ["Fe", "1a", 0.5067, 0.4952, 0.9919], ["Fe", "1a", 0.5118, 0.009, -0.0087], ["Fe", "1a", 0.533, 0.2203, 0.6229], ["Fe", "1a", 0.7463, 0.2439, 0.2535], ["Fe", "1a", 0.7552, 0.7571, 0.2426], ["Fe", "1a", 0.7636, 0.748, 0.7479], ["O", "1a", 0.0168, 0.0125, 0.2398], ["O", "1a", 0.0088, 0.5308, 0.7331], ["O", "1a", 0.0164, 0.99, 0.7603], ["O", "1a", 0.0205, 0.5073, 0.261], ["O", "1a", 0.2203, 0.7444, 0.4957], ["O", "1a", 0.2557, 0.7163, -0.0049], ["O", "1a", 0.2456, 0.2618, 0.518], ["O", "1a", 0.2565, 0.2484, 0.9862], ["O", "1a", 0.4964, 0.9917, 0.2256], ["O", "1a", 0.5083, 0.498, 0.7269], ["O", "1a", 0.4947, 0.4898, 0.2634], ["O", "1a", 0.5207, 0.9688, 0.7533], ["O", "1a", 0.7556, 0.7491, 0.0048], ["O", "1a", 0.7551, 0.2767, 0.0191], ["O", "1a", 0.7781, 0.7253, 0.4843], ["O", "1a", 0.7879, 0.2406, 0.4915]], "relaxed_in": "r²SCAN+U (U = 2.5 eV on Fe)", "starting_structure": "a calculated one from the Materials Project"}, "ground_state": {"method": "r²SCAN+U", "program": "dft", "energy_above_hull_meV_per_atom": 59, "band_gap_eV": 1.0, "magnetic_order": "ferrimagnetic"}, "notes_on_the_results": {"notes": ["Both edges belong to the minority spin.", "The remaining notes are on the crystal's structure and ground state.", "Started from a learned potential's guess instead, DFT relaxes the crystal into another form, with space group P-1 and 10.46 Å³ per atom, which is 25 meV per atom lower, and which the energy above the hull doesn't count.", "The lowest calculated mixture of competing phases rests on the fitted energy of Fe, with which that metal's compounds are usually off by 0.1 eV for each of its atoms, and seldom by over 0.3. Alloys and other metal-rich compounds of Fe are left out in r²SCAN+U, and one of them might lower the mixture."]}, "run_times": {"this_property": ["HSE06 single point with band energies (31 atoms, 24 k-points, bands at 4 k-points, spin-polarised): 4.9 min on 16 vCPUs (AMD EPYC).", "PBEsol+U single point, 2 runs (31 atoms, 8 k-points, spin-polarised): 34 to 40 s each on 4 vCPUs (AMD EPYC).", "PBEsol+U search for the lowest filling of the orbitals (31 atoms, 8 k-points, spin-polarised, light settings): 3.6 min on 4 vCPUs (AMD EPYC).", "HSE06 single point with band energies (31 atoms, 24 k-points, bands at 4 k-points, spin-polarised): 47 min on 16 vCPUs (AMD EPYC).", "Together these used 14 vCPU-hours."]}}